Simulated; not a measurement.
{"series": "CH2CCC*, on the clean faces of conductors", "what_changes": "the face", "about": "These values are gathered from the members' own records, and the series may have further members that aren't given here. A pair of members is compared in the methods that have both. The methods disagree on it if two put it in opposite orders, each by more than any stated margin, and it's otherwise too close to tell if one is within that margin. Signs are counted likewise. A percentage is null where the mean size is within the margin. Agreement between methods doesn't show that they're right.", "quantities": [{"quantity": "the energy of 4 CH4(g) → CH2CCC* + 7 H2(g), in eV", "methods_and_checks": ["Plane-wave PAW DFT. rev-vdW-DF2 made the structures and vibrations, from starts that learned potentials proposed, and r²SCAN+rVV10, optB88-vdW and RPBE are single points on those structures. optB88-vdW is close kin to rev-vdW-DF2, so their agreement shows little, and RPBE has no dispersion, so it binds large fragments too weakly. A star marks what is adsorbed. Each fragment is alone in its cell on a clean face, where a film that grows is crowded and rough. Energies are electronic, with no zero-point energy unless they say so. Against 9 binding energies of H, O and small molecules on Ru, Rh and Ir, derived from measurements, the mean absolute error was 0.33 eV (29% of the mean size) in rev-vdW-DF2, 0.49 (43%) in r²SCAN+rVV10, 0.33 (29%) in optB88-vdW and 0.29 (25%) in RPBE. In rev-vdW-DF2, all of them were too strong. RPBE's error is mostly that of NH₃ and two alkanes, which it binds too weakly or not at all. In rev-vdW-DF2, 7 differences between them of over 0.2 eV (0.61 on average) were 25% off, and 100% had the right sign. So rev-vdW-DF2 missed our pass mark (0.2 eV and 25%, with differences under 50% off and 85% right in sign). Trends between faces are barely tested. No measured case had a halogen, a precursor or a large ligand, or was on Mo or a compound."], "members": [{"member": "CoSi(100)", "rev-vdW-DF2": 5.68, "r²SCAN+rVV10": 6.17, "optB88-vdW": 5.77, "RPBE": 7.04}, {"member": "CoSi₂(110)", "rev-vdW-DF2": 5.47, "r²SCAN+rVV10": 5.91, "optB88-vdW": 5.5, "RPBE": 6.72}, {"member": "NiSi(111)", "rev-vdW-DF2": 4.95, "r²SCAN+rVV10": 5.27, "optB88-vdW": 4.98, "RPBE": 6.37}, {"member": "Ru(0001)", "rev-vdW-DF2": 4.48, "r²SCAN+rVV10": 4.91, "optB88-vdW": 4.62, "RPBE": 5.89}, {"member": "Ru(10-15)", "rev-vdW-DF2": 3.91, "r²SCAN+rVV10": 4.32, "optB88-vdW": 4.05, "RPBE": 5.25}, {"member": "ScSi(010)", "rev-vdW-DF2": 5.47, "r²SCAN+rVV10": 6.11, "optB88-vdW": 5.34, "RPBE": 6.59}], "agreement": {"margin": 0.05, "all methods but RPBE": {"on_each_member's_sign": {"agree": 6, "disagree": 0}, "on_each_pair's_order": {"agree": 14, "disagree": 1}}, "all methods": {"on_each_member's_sign": {"agree": 6, "disagree": 0}, "on_each_pair's_order": {"agree": 14, "disagree": 1}}, "r²SCAN+rVV10 against rev-vdW-DF2": {"on_each_member's_sign": {"agree": 6, "disagree": 0}, "on_each_pair's_order": {"agree": 14, "disagree": 0, "too_close_to_tell": 1}, "mean_difference": 0.455, "mean_absolute_difference_as_percent_of_the_mean_size": 9.1, "mean_absolute_difference_in_changes_between_members_as_percent_of_their_mean_size": 15.0}, "optB88-vdW against rev-vdW-DF2": {"on_each_member's_sign": {"agree": 6, "disagree": 0}, "on_each_pair's_order": {"agree": 14, "disagree": 0, "too_close_to_tell": 1}, "mean_difference": 0.05, "mean_absolute_difference_as_percent_of_the_mean_size": 1.9, "mean_absolute_difference_in_changes_between_members_as_percent_of_their_mean_size": 14.1}, "RPBE against rev-vdW-DF2": {"on_each_member's_sign": {"agree": 6, "disagree": 0}, "on_each_pair's_order": {"agree": 14, "disagree": 0, "too_close_to_tell": 1}, "mean_difference": 1.32, "mean_absolute_difference_as_percent_of_the_mean_size": 26.4, "mean_absolute_difference_in_changes_between_members_as_percent_of_their_mean_size": 16.2}}}]}